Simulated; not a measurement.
{"formula": "Cs2VF6", "space_group": "Immm", "property": "magnetic ground state among collinear orders", "method": {"name": "r²SCAN+U (U = 1 eV on V)", "program": "dft", "known_error": "On oxides and halides with a U in our tests, it told rightly whether a magnet has a net moment or is an antiferromagnet in 158 of 184, missed measured ordered moments by 0.3 μB on average, and gave an order to 10 of 11 that really have none. Its competing phases and elements may have used one too. Put on one zero, their energies agreed within 0.13 meV per atom in nine of ten, but about one magnetic run in fifty ended in another state."}, "notes": ["The moments are spins alone, and a site's is that within a sphere whose radius is about 0.4 of its atom's shortest bond.", "In our tests on five chlorides and bromides, the gap in r²SCAN with a U was up to 1.5 eV too narrow. We have tested no fluoride, whose gap may be several eV too narrow.", "A U can give moments to a compound with one d electron that really has none, as it does the metal SrVO₃, and VO₂, whose ions really pair.", "With a U, an order of the d orbitals can distort a crystal far more than it really does."], "caution": "Some of these results are doubtful; see the notes after them.", "values": {"magnetic_order": "ferromagnetic", "kind_of_order_is_decided_in_this_method": false, "net_moment_μB_per_formula_unit": 1.0, "magnetisation_T": 0.064, "site_moments_μB": {"V": 0.78}}, "structure": {"cell": {"a": 6.29, "b": 6.319, "c": 9.144}, "sites": [["Cs", "4i", 0, 0, 0.2495], ["V", "2b", 0, 0.5, 0.5], ["F", "4j", 0.5, 0, 0.2045], ["F", "8n", 0.2962, 0.2089, 0]], "relaxed_in": "r²SCAN+U (U = 1 eV on V)", "starting_structure": "a calculated one from the Materials Cloud three-dimensional crystals database, as copied in the data set Massive Atomic Diversity"}, "ground_state": {"method": "r²SCAN+U", "program": "dft", "energy_above_hull_meV_per_atom": 0}, "notes_on_the_results": {"notes": ["The lowest orders that were compared lie within 1 meV per magnetic atom of each other, so in this method the crystal would order only below about 10 K, if at all, unless other pairs of spins couple more strongly.", "The crystal's structure is within 0.1 Å of space group I4/mmm.", "The crystal's relaxation began in space group Fm-3m with 9 atoms in the primitive cell, and didn't keep that symmetry.", "The magnetic order is undecided, since the lowest states are too close to rank with confidence. One of them has opposed spins and no net moment, and the values are for another.", "This is the lowest state found from six collinear starts. With the full k-points, and relaxed only where that promised a gain, the best other state, in which the share of V–V pairs that are opposed is all at 6.29 Å, all at 6.32 Å and half at 6.39 Å, lies within 0.1 meV per V of it. The gap depends on the order: in r²SCAN+U and on the same k-points, another state, with opposed spins and no net moment, has a gap that is 0.08 eV wider.", "The electrons with a U may settle in several states, and this is the lowest that a search found in this cell. The orbitals with a U have less symmetry than the starting structure, and the atoms were free to follow. A run that starts from free atoms' orbitals, with high parallel spins, ends instead in a metal. Before DFT's relaxation, which may have begun from a structure that a learned potential had relaxed, that lies 54 meV per atom above the lowest state that a search of the orbitals finds."]}}